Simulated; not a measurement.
{"formula": "SbAsTeSe2", "space_group": "R3m", "property": "point defect", "of": {"defect": "Te on Se's site", "site": ["Se", "3a", 0, 0, 0.3875]}, "method": {"name": "r²SCAN+rVV10 supercell at one k-point, searched from several starting structures in PBEsol, corrected for its size, and set against HSE06's band edges", "program": "VASP 6.6.1, with our DFT code for the band edges and the permittivity, and pydefect 0.10.1 for the correction"}, "notes": ["An electron that might trap itself beside it wasn't sought. Only the nearest neighbours are listed, so longer bonds may be left out.", "The remaining notes are on the crystal's structure and ground state.", "The ground state's two gaps alone don't show whether spin–orbit coupling has inverted the bands.", "Without spin–orbit coupling, a narrow gap in r²SCAN+rVV10 of a compound of Sb, Te, Hg or Tl can be too wide as well as too narrow.", "With spin–orbit coupling a gap in r²SCAN+rVV10 is usually too narrow, unless the bands are inverted, so it needn't be nearer the real one than the gap without."], "values": {"host_band_gap_eV": 0.48, "stable_charges": [0], "transition_levels": [], "formation_energy_with_fermi_level_at_valence_band_top_eV": {"0": 0.04}, "formation_energy_with_fermi_level_in_mid_gap_eV": 0.04, "growth_for_these_energies": {"favours_the_defect": "most", "chemical_potentials_from_elements_at_0_K_eV": {"Te": 0.0, "Se": -0.22}, "in_equilibrium_with": ["the phases into which the crystal would decompose, in its place", "solid As₂Se₃ from the Materials Project", "solid As₂Te₃ from the Materials Project"]}}, "structure": {"cell": {"a": 3.994, "c": 29.117}, "sites": [["Sb", "3a", 0, 0, 0], ["As", "3a", 0, 0, 0.2115], ["Te", "3a", 0, 0, 0.8235], ["Se", "3a", 0, 0, 0.3875], ["Se", "3a", 0, 0, 0.6035]], "relaxed_in": "r²SCAN+rVV10", "starting_structure": "a calculated one, made by putting other elements into a structure from the Materials Project or the Crystallography Open Database and relaxing it with the learned potential PET-OMat"}, "ground_state": {"method": "r²SCAN+rVV10", "program": "our DFT code", "energy_above_hull_meV_per_atom": 6, "magnetic_order": "none"}, "notes_on_the_results": {"notes": ["Charges from +2 to −2 were calculated, in a supercell of 50 atoms whose images lie 10.6 Å apart. There, at one mean-value k-point, away from Γ, VASP relaxed 16 defect structures with PBEsol, and then, with r²SCAN+rVV10, the best at each charge that the defect held. A relaxation stops, often at its first step in the second functional, once it is predicted to gain under 4 meV more in the first or 8 meV in the second, and that gain is counted. One that runs out of steps may have up to 50 meV left. The size correction (after Kumagai and Oba) uses a static permittivity of 20 to over 200 by axis, from our DFT code's perturbation theory with r²SCAN. That functional gives this crystal a direct gap of only 0.30 eV, so the permittivity is a rough one, from a coarse k-mesh that avoids the points of high symmetry. Of two sites it is on the one that is lowest at a charge of 0, by 0.19 eV in PBEsol. Its other charges were started only there, and on another site its levels may differ.", "Aligned by the mean electrostatic potential, HSE06's valence-band top lies 0.11 eV below r²SCAN+rVV10's, and its conduction-band bottom 0.10 eV above r²SCAN+rVV10's, whose gap is 0.27 eV with the supercell's settings. These values leave out spin–orbit coupling, which narrows the ground state's gap by 0.13 eV. Unless it is said below, a deep level stays put while those edges move, so its depth changes by that edge's shift.", "The defect is neutral at every Fermi level, with no level in the gap.", "At a charge of 0, it has 3 Sb at 2.94 to 2.98 Å and 1 Te at 3.59 Å, where Se had 3 Sb at 2.79 Å and 1 Te at 3.78 Å.", "These energies put the crystal 6 meV per atom above its competing phases of other formulas, which is within the functional's error, so it is taken as level with them, which narrows the chemical potentials' range or fixes them."], "on_the_method": {"known_error": "This sort of defect wasn't checked systematically, but donors' levels deeper than 0.1 eV were 0.4 eV from measured ones on average, and anion vacancies' 0.6 eV; formation energies were 0.5 eV off for Schottky and Frenkel pairs, nearly all in halides, and a like calculation of neutral oxygen vacancies was 0.8 eV off."}}, "run_times": {"this_property": ["Our DFT code, r²SCAN single point, 2 runs (5 atoms): 6 s (100 k-points) and 8 s (392 k-points) on 4 vCPUs (AMD EPYC).", "Our DFT code, r²SCAN single point with band energies, 3 runs (5 atoms, 200 k-points): from 6 s (bands at 3 k-points) to 18 s (bands at 104 k-points) on 4 vCPUs (AMD EPYC), summing to 32 s.", "Our DFT code, HSE06 single point with band energies (5 atoms, 121 k-points, bands at 6 k-points): 71 s on 16 vCPUs (Intel Xeon).", "Our DFT code, r²SCAN single point with band energies (5 atoms, 169 k-points, bands at 4 k-points): 5 s on 4 vCPUs (AMD EPYC 9R45).", "Our DFT code, r²SCAN DFPT permittivity and Born charges with their ground state (5 atoms, 100 k-points): 3.9 min on 4 vCPUs (AMD EPYC 9R45).", "Our DFT code, r²SCAN DFPT Γ-point phonons with their ground state (5 atoms, 100 k-points): 17 min on 4 vCPUs (Intel Xeon Platinum 8375C).", "pydefect, finite-size charge corrections, 12 runs: 2 to 4 s each on 4 vCPUs (AMD EPYC), summing to 36 s.", "Its runs, timed or not, include those on the perfect crystal, and any on an element, but not those behind its hull of competing phases."]}}